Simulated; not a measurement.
{"formula": "ZrMnGa", "space_group": "Imma", "property": "a calculation that gave no result", "of": {"calculation": "magnetocrystalline anisotropy", "settings": {"functional": "r2SCAN", "self-consistent": false}}, "method": {"name": "magnetocrystalline anisotropy, for the crystal as relaxed in r²SCAN", "program": "dft"}, "notes": ["The remaining notes are on the crystal's structure and ground state.", "r²SCAN can give a metal moments that are too large, or that the real one lacks, and can choose the wrong order.", "r²SCAN's large moments on Mn made several metals' volumes over 5% too large in our tests."], "caution": "The crystal's structure or ground state is in some doubt; see the notes after the results.", "structure": {"cell": {"a": 5.3, "b": 5.292, "c": 7.293}, "sites": [["Zr", "4e", 0, 0.25, 0.6231], ["Mn", "4c", 0.25, 0.25, 0.25], ["Ga", "4a", 0, 0, 0]], "relaxed_in": "r²SCAN", "starting_structure": "a calculated one from the Alexandria database"}, "ground_state": {"method": "r²SCAN", "program": "dft", "energy_above_hull_meV_per_atom": 38, "magnetic_order": "ferrimagnetic", "kind_of_order_is_decided_in_this_method": false}, "notes_on_the_results": {"notes": ["The anisotropy is not settled, since the spins' response to spin–orbit coupling comes out unstable. An unstable response may be the method's fault, or the calculated collinear order may be no minimum.", "The remaining notes are on the crystal's structure and ground state.", "The magnetic order is undecided, since the lowest states are too close to rank with confidence."]}, "run_times": {"this_calculation": ["r²SCAN single point with force-theorem magnetic anisotropy, stopped by an error, 3 runs (6 atoms, 7×7×7 k-mesh, spin-polarised): 14 to 28 s each on 16 vCPUs (AMD EPYC), summing to 64 s."]}}